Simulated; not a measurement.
{"film": "Mo3Si", "face": "Mo₃Si(110)", "precursor": "MoCl5", "co_reactants": ["SiH4", "H2"], "about": "A calculated cycle of thermal atomic layer deposition (ALD), in growth on one face of the film itself, so it says nothing of nucleation on another material. Its values are calculated, and use a measurement only where they say so. The precursor and the process may never have been tried, and volatility wasn't calculated. * marks an adsorbed species, (g) a gas and (s) a solid. Formulas show which atoms are joined, and no multiple bonds.", "caveat": "In rev-vdW-DF2's tests of this slab with Cl, CO and an adatom, a finer k-mesh than the energies' moved an energy of adsorption by up to 0.008 eV (0.5%), a wider cell (where the site was the same) by 0.005 eV (0.3%), and more held layers by 0.05 eV (3.1%), where the percentages are of those energies' mean size.", "series": ["Thermal ALD on Mo₃Si(110) with SiH4 and then H2, in which the metal's precursor changes", "Thermal ALD on Mo₃Si(110) from MoCl5, in which the co-reactant changes", "Thermal ALD from MoCl5 and SiH4 and then H2, in which the film or its face changes"], "conditions": "MoCl5 at 10 Pa for 2 s, then SiH4 at 100 Pa for 10 s, then H2 at 100 Pa for 10 s, each followed by 5 s in vacuum.", "method": {"slab": "The slab was cut from the crystal at rev-vdW-DF2's lattice (a = 4.891 Å), and is 6.7 Å thick, with its lowest 44% of atoms held and Si outermost. In rev-vdW-DF2 it had the lowest surface energy of 15 endings of 5 low-index faces that aren't polar, each in its smallest cell, at chemical potentials midway between those of the film's equilibria with its two neighbouring solids.", "dft": "Plane-wave PAW DFT in our DFT code. Each adsorbed fragment and each step was calculated alone on a slab about 11 to 14 Å wide. Learned potentials proposed poses and paths, and rev-vdW-DF2 gave the structures and the adsorbates' harmonic vibrations. r²SCAN+rVV10, optB88-vdW and RPBE are single points on those. optB88-vdW is close kin to rev-vdW-DF2, so their agreement shows little. RPBE has no dispersion, and can leave a molecule unbound on those structures, which acts as a false barrier to its landing, so its kinetics means little for bulky precursors.", "network": "The steps were listed by rule: the loss of each ligand, the scissions of small fragments, chosen transfers of H and of ligands, and the ways to volatile products. A step outside that list may be faster. A metal complex or silane that any of our cycles doses is taken only in the pose in which it lands, even where a step makes it on the face. Some have a form that is lower by 0.2 to about 2 eV, so such a step can be far too slow.", "rates": "Harmonic transition-state theory, on the adsorbates' own modes less a saddle's lowest, with those under 50 cm⁻¹ raised to that, and ideal gases with their full entropy. There's no tunnelling, and equivalent paths count once. Diffusion and a molecule's landing in its adsorbed state are assumed to have no barrier. An atom joins or leaves a solid, with no barrier, as a bare adatom. On a flat face a lone one usually lies well above the solid, so the last ligand may leave more easily at a real step or island. A metal atom can also do so with one of the face's O, as at a kink, and in a further run with one halogen. Either can give etching, which may or may not be real. Where DFT's layers of a compound film's own elements, or of Al or Zn, gather into islands, atoms also pass straight between those and the solids, which can speed etching as well as growth, though a step's values are a lone adatom's. Other atoms first have to leave theirs.", "simulation": "Our own mean-field rate equations, with 15 sites a nm² and nothing fitted to measurements, ran from the clean face for up to 100 cycles. Residues can go on building up for thousands, so even a growth that isn't marked as still changing may later fall, or stop. By-products never return, one with a metal, Si or B but no C or H leaves no faster than its vapour pressure in that functional allows (where it isn't also a reactant, and the calculated solids and 100 Pa of O2 can make it up; RPBE's is often many powers of ten above the others', and can give false etching), and the face keeps its structure. In a cycle, residues stay on top and block the face, and a solid that their chemical potentials favour is only noted. The precursor was also run by itself, on the steps that all its cycles on this face share, and once more with its metal's carbides, nitrides, oxides and phosphides free to grow and one atomic layer of the film within reach. Any carbon of its own can also become graphite, with no barrier, in a third such run, and in no other. In those three its own O, and its N except on a nitride, are crowded as its other fragments are. No other solid has a surface of its own, so the model can miss the growth of an oxide that ends a real window. The cycles ended sooner only where they repeated exactly, or were very slow to integrate. Any others are marked as still changing if their deposit varied by over 5% plus 0.005 atoms a nm² in the last 30, unless they swing. A swing's mean can depend on the time steps. The metal and each calculated compound of the film's two elements can grow, with no barrier to nucleation or to mixing, though a bare metal atom reaches a compound only through its pure solid, and one atomic layer of the earlier film can react in each cycle, or in the whole of a reactant's run by itself. Many windows rest on that depth. Si or B that nothing takes up stays adsorbed, so its dose limits itself by assumption. Bare foreign adatoms that are under 1e-20 a site name no solid, unless the face also holds islands of them, or bare carbon chains.", "crowding": "A fragment's binding weakens as in DFT's layers of it, or of one with the same two or more atoms other than H, and steeply beyond the densest, which a small cell can make too sharp for a large ligand. Any other, and NH3, is raised by the layer's spreading pressure times its van der Waals footprint, and if it's volatile by at most its binding. Any attraction in DFT's layers is left out, unless single atoms gather into islands. A gas with a calculated vapour pressure counts as volatile above 1e-4 Pa, a sharp switch that can itself start or stop the growth. Only this cycle's own layers lend their curves, so another cycle on this face may crowd the same fragment differently. A molecule that may lie on top of the layer takes almost no room, so one that evaporates slowly can pile up past a layer. A metal complex's saddle is raised as its reactants are, and any other by the mean of its two sides. There are no hydrogen bonds between unlike species, so NH3 and H2O are hindered too much. In 5678 of our rev-vdW-DF2 calculations of a fragment or a saddle in a layer of another, made after this rule was chosen, the mean rise was 0.52 eV, and 0.80 eV by this rule, whose mean error was 0.50 eV (77% of the rises' mean size). 40% of those layers were of O, CO, Cl or F, and 75% on pure metals. A full layer can jam, since a step's products need their whole size in it, which can give a false lack of growth. Growth can be very sensitive to those sizes: making one residue 7% smaller cut one cycle's a hundredfold, and giving fragments that differ only in H their own sizes, in place of one, moved some onsets by over 200 K, in several functionals alike. The model also assumes that H crowds only H, that bare metal atoms crowd only each other, that a co-reactant's own O, N, halogen, Si, B, Al or Zn species crowd only each other (but for O beside a halide or oxide precursor), and that all the rest crowd each other. In DFT's layers those groups do crowd each other. The assumption stands in for a real layer's defects and for reactions on top of it, so the groups' amounts can add up to more than a real face holds. One further run has a single group."}, "checks_against_measurements": ["This model missed our pass mark against published processes (70% of each outcome right, and temperatures within 50 K, better than guessing their median and 75% in order). So did an earlier version, whose cases guided its changes. It ran at its own doses, on flat faces, and is fitted to no case, but wasn't built blind to any. Growth counted, self-limited or not, at any temperature that the paper tried, unless one foreign solid stayed favoured. The figures are rev-vdW-DF2's. Its new cases are too few for a pass. Of 6 processes that grew the metal, it grew it in 3, but all of those are just old cases with one more dose. In 6 that grew an oxide or a nitride, it grew no metal, but nothing else either. For 7 precursors, its temperatures of decomposition were a mean 219 K from the published ones (42% of the absolute temperature; +162 K with its sign), or 120 K (23%; +40 K) if their carbon can become graphite, against 85 K for guessing their median. Many of the published ones are only upper bounds, and one is disputed. On the old cases, which are no test of the changes, it grew the metal in 19 of the 24 that did (RPBE in 4, and rev-vdW-DF2 in 2 if every adsorbate crowds every other), and wrongly in 3 of the 11 that didn't. It was off by 78 K (16%; +58 K) in 18 lowest reported temperatures of growth, against 47 K for guessing, and by 267 K (50%; +255 K) in 8 of decomposition, or 126 K (24%; +37 K) with graphite, against 86 K. Temperatures outside 50 to 650 °C count as those ends, and without graphite 9 of the 15 precursors didn't decompose below 650 °C. Most of the processes that grew the metal burn the ligands of Ru, Rh or Ir, and none confirms the model's growth from a chloride, or of a silicide or an aluminide.", "Against the tabulated enthalpies of 26 whole reactions of 12 precursors (halides, carbonyls and RuO₄), for each molecule of precursor, the mean absolute error was 1.57 eV (47% of the mean size) in rev-vdW-DF2, 1.59 (47%) in r²SCAN+rVV10, 1.94 (57%) in optB88-vdW and 1.76 (52%) in RPBE. Every one was too far uphill in every method, so the methods' spread doesn't show this error. VASP repeated three of them in all but RPBE, and was a further 0.05 to 0.36 eV uphill (2% to 13% of the error). In rev-vdW-DF2, 93 differences between them of over 0.3 eV (5.1 on average) were 15% off, and 95% had the right sign. So rev-vdW-DF2 missed our pass mark (0.5 eV and 15%). For 3 that burn two precursors' ligands, the mean absolute error was 5.53 eV (8.9% of the mean size) in rev-vdW-DF2, 4.46 (7.1%) in r²SCAN+rVV10, 5.67 (9.1%) in optB88-vdW and 4.88 (7.8%) in RPBE. So rev-vdW-DF2 missed our pass mark (the same).", "Against 15 barriers of small molecules on Ru, Rh, Ir and NiAl, derived from measurements (three are those of functionals that match molecular beams, one of them RPBE), the mean absolute error was 0.41 eV (46% of the mean size) in rev-vdW-DF2, 0.50 (55%) in r²SCAN+rVV10, 0.35 (39%) in optB88-vdW and 0.16 (18%) in RPBE. On average rev-vdW-DF2 put the 7 from the gas 0.56 eV (77%) too low, the 5 splittings on the surface 0.29 eV (31%) too low and the 3 recombinations 0.28 eV (22%) too high. In rev-vdW-DF2, 29 differences between them of over 0.2 eV (0.87 on average) were 58% off, and 86% had the right sign. So rev-vdW-DF2 missed our pass mark (0.2 eV and 25%, with differences under 50% off and 85% right in sign). RPBE met it. Trends between faces are barely tested. No measured case had a halogen, a precursor or a large ligand, or was on Mo or a silicide.", "Against 9 binding energies of H, O and small molecules on Ru, Rh and Ir, derived from measurements, the mean absolute error was 0.33 eV (29% of the mean size) in rev-vdW-DF2, 0.49 (43%) in r²SCAN+rVV10, 0.33 (29%) in optB88-vdW and 0.29 (25%) in RPBE. In rev-vdW-DF2, all of them were too strong. RPBE's error is mostly that of NH₃ and two alkanes, which it binds too weakly or not at all. In rev-vdW-DF2, 7 differences between them of over 0.2 eV (0.61 on average) were 25% off, and 100% had the right sign. So rev-vdW-DF2 missed our pass mark (0.2 eV and 25%, with differences under 50% off and 85% right in sign). Trends between faces are barely tested. No measured case had a halogen, a precursor or a large ligand, or was on Mo or a compound."], "this_network": {"fragments": 26, "steps": {"with a saddle": 32, "with no saddle on their lowest proposed path": 1, "with an estimated top": 1, "dropped, since a fragment of theirs falls apart by itself": 1, "left out for want of a value": 1}, "layers": 7, "left_out": ["MoCl5* + H* → MoCl4* + HCl*"]}, "how_steps_are_given": "Each functional's list is the reaction energy and the barrier (electronic, in eV), and log10 of the rate constant per second at 200, 300 and 400 °C. All are for the bare face, and count from reactants that lie apart, so crowding changes them. A rate is the constant times each reactant's coverage, and a landing's is for one site at its dose's pressure. The bonds and the prefactor are rev-vdW-DF2's, and the prefactor goes with the electronic barrier at 300 °C. The lists of fastest steps rank only scissions, chosen transfers and desorption, and not additions or most other reverse steps, which may be faster.", "cycle": {"simulation": "rev-vdW-DF2's at 300 °C", "outcome": "self-limited growth, off the film's composition; a dose converts or removes nearly all of the main solid within reach, so the amounts may depend on that assumed depth", "its last cycle's balance for each Mo atom, to two figures, without traces but with side reactions, which an endless supply of gas can make huge": "45 MoCl5(g) + 15 SiH4(g) → MoSi2(s) + 44 MoCl4(g) + 6.6 SiCl4(g) + 6 SiCl2(g) + 0.23 SiH3Cl(g) + 5 Cl2(g) + 29 H2(g) + 0.063 HCl(g)", "doubt": "For its gases to leave at 300 °C, the model's crowding has to weaken their binding: Cl2's by at least 1.9 eV. On a real face they may stay, or react in another way.", "route": "One closed route along that cycle's net flows, for one unit of MoSi2. Others run beside it, so its net reaction needn't be the balance. On balance this route takes up no H2.", "net": {"reaction": "MoCl5(g) + 13/4 SiH4(g) → MoSi2(s) + 5/4 SiCl4(g) + 13/2 H2(g)", "electronic energy, and free energy at 200, 300 and 400 °C with each gas at 1 bar, in eV": {"rev-vdW-DF2": [-5.09, -6.74, -7.05, -7.36], "r²SCAN+rVV10": [-5.22, -6.87, -7.18, -7.5], "optB88-vdW": [-4.42, -6.08, -6.38, -6.7], "RPBE": [-4.35, -6.0, -6.3, -6.62]}, "agreement": "The functionals agree on the sign at 300 °C, where they differ by up to 0.88 eV, or 13% of its mean size.", "by_other_methods": {"about": "Enthalpy at 298 K, partly from measurement. The gases and the solid's free atoms are in each method, in Gaussians, with rev-vdW-DF2's vibrations. The atoms condense by their elements' measured enthalpies of sublimation (CRC Handbook, 2000), and a compound forms from its elements in rev-vdW-DF2. It has no spin–orbit coupling, whose lowering of a heavy atom would put deposition further downhill. No rate or simulation uses it. Against the tabulated enthalpies of 12 reductions of gaseous halides and oxides by H₂, the mean absolute error was 0.46 eV (20% of the mean size) in ωB97M-V, 0.55 (23%) in ωB97M(2) and 0.35 (15%) in CCSD(T). So ωB97M-V missed our pass mark (0.5 eV and 15%). On the 26 reactions by which the slabs' methods were checked, the mean absolute error was 0.72 eV (21% of the mean size) in ωB97M-V, 0.85 (25%) in ωB97M(2) and 0.32 (9.4%) in CCSD(T). On the 3 that burn ligands, the mean absolute error was 1.68 eV (2.7% of the mean size) in ωB97M-V, 1.68 (2.7%) in ωB97M(2) and 0.32 (2.1%) in CCSD(T) (on the 1 that gave a value). No scored case had Rh or Ir.", "enthalpy_at_25_°C_eV": {"CCSD(T)": -6.93, "ωB97M-V": -6.85, "ωB97M(2)": -6.37}}}, "doses": [{"dose": "MoCl5", "sum": "MoCl5(g) + 5/4 Si* → Mo(s) + 5/4 SiCl4(g)", "steps": [{"step": "MoCl5(g) → MoCl5*", "rev-vdW-DF2": [-3.71, 0.0, 3.7, 3.6, 3.6], "r²SCAN+rVV10": [-3.9, 0.0, 3.7, 3.6, 3.6], "optB88-vdW": [-3.64, 0.0, 3.7, 3.6, 3.6], "RPBE": [-2.01, 0.0, 3.7, 3.6, 3.6]}, {"step": "MoCl5* → MoCl4* + Cl*", "rev-vdW-DF2": [-0.43, 0.19, 10.9, 11.2, 11.5], "r²SCAN+rVV10": [-0.22, 0.35, 9.1, 9.7, 10.2], "optB88-vdW": [-0.45, 0.14, 11.3, 11.6, 11.8], "RPBE": [-0.31, 0.27, 10.0, 10.5, 10.8], "bonds_at_the_saddle": "Mo–Cl 3.37 Å", "log10_prefactor": 12.8}, {"step": "MoCl4* → MoCl3* + Cl*, with no saddle by assumption", "note": "Many starts of MoCl4* fell apart as they relaxed on the learned potential PET-MAD, so the simulation lets it split and rejoin with no saddle, beside any path that has one. DFT didn't test that.", "reaction_energy_eV": {"rev-vdW-DF2": -0.46, "r²SCAN+rVV10": -0.47, "optB88-vdW": -0.4, "RPBE": -0.43}}, {"step": "MoCl3* → MoCl2* + Cl*", "note": "Its lowest proposed path had no saddle. Any further barrier is the height of a pose on that path over the lowest one.", "rev-vdW-DF2": [0.0, 0.2, 11.2, 11.7, 12.0], "r²SCAN+rVV10": [-0.02, 0.22, 11.0, 11.5, 11.9], "optB88-vdW": [0.01, 0.2, 11.2, 11.7, 12.0], "RPBE": [-0.05, 0.2, 11.2, 11.6, 12.0], "log10_prefactor": 13.4}, {"step": "MoCl2* → MoCl* + Cl*", "rev-vdW-DF2": [0.21, 0.35, 9.5, 10.2, 10.6], "r²SCAN+rVV10": [0.24, 0.43, 8.7, 9.4, 10.0], "optB88-vdW": [0.21, 0.33, 9.7, 10.3, 10.8], "RPBE": [-0.05, 0.15, 11.7, 11.9, 12.1], "bonds_at_the_saddle": "Mo–Cl 4.00 Å", "log10_prefactor": 13.2}, {"step": "MoCl* → Mo* + Cl*", "rev-vdW-DF2": [0.91, 0.98, 1.8, 3.6, 4.9], "r²SCAN+rVV10": [1.0, 1.1, 0.5, 2.6, 4.0], "optB88-vdW": [0.93, 0.98, 1.8, 3.6, 4.9], "RPBE": [1.07, 1.15, 0.0, 2.1, 3.6], "bonds_at_the_saddle": "Mo–Cl 4.04 Å", "log10_prefactor": 12.3}, {"step": "Cl* + Si* → SiCl*", "times": "5/4", "rev-vdW-DF2": [0.14, 0.37, 8.5, 9.2, 9.6], "r²SCAN+rVV10": [0.07, 0.43, 7.8, 8.7, 9.2], "optB88-vdW": [0.07, 0.35, 8.7, 9.4, 9.8], "RPBE": [-0.12, 0.26, 9.6, 10.1, 10.5], "bonds_at_the_saddle": "Si–Cl 2.30 Å", "log10_prefactor": 12.5}, {"step": "SiCl* + Cl* → SiCl2*", "times": "5/4", "rev-vdW-DF2": [-0.01, 0.41, 8.0, 8.8, 9.3], "r²SCAN+rVV10": [0.02, 0.48, 7.3, 8.2, 8.8], "optB88-vdW": [-0.05, 0.39, 8.2, 9.0, 9.5], "RPBE": [0.03, 0.33, 8.8, 9.5, 9.9], "bonds_at_the_saddle": "Cl–Si 2.25 Å", "log10_prefactor": 12.4}, {"step": "SiCl2* + Cl* → SiCl3*", "times": "5/4", "rev-vdW-DF2": [-0.09, 0.25, 10.3, 10.8, 11.1], "r²SCAN+rVV10": [-0.09, 0.33, 9.4, 10.0, 10.5], "optB88-vdW": [-0.14, 0.22, 10.6, 11.0, 11.3], "RPBE": [-0.15, 0.29, 9.8, 10.4, 10.8], "bonds_at_the_saddle": "Si–Cl 3.01 Å", "log10_prefactor": 12.9}, {"step": "SiCl3* + Cl* → SiCl4*", "times": "5/4", "note": "Its top is the highest of several saddles.", "rev-vdW-DF2": [1.21, 1.47, -3.3, -0.5, 1.4], "r²SCAN+rVV10": [1.04, 1.39, -2.5, 0.1, 2.0], "optB88-vdW": [1.14, 1.47, -3.3, -0.5, 1.4], "RPBE": [0.78, 1.41, -2.6, 0.0, 1.9], "bonds_at_the_saddle": "Si–Cl 2.14 Å", "log10_prefactor": 12.4}, {"step": "SiCl4* → SiCl4(g)", "times": "5/4", "rev-vdW-DF2": [0.43, 0.43, 11.7, 12.3, 12.7], "r²SCAN+rVV10": [0.47, 0.47, 11.3, 11.9, 12.4], "optB88-vdW": [0.54, 0.54, 10.6, 11.3, 11.9], "RPBE": [-0.3, 0.0, 13.0, 13.1, 13.1], "log10_prefactor": 16.1}, {"step": "Mo* → Mo(s)", "reaction_energy_eV": {"rev-vdW-DF2": -1.19, "r²SCAN+rVV10": -1.27, "optB88-vdW": -1.19, "RPBE": -1.09}}]}, {"dose": "SiH4", "sum": "Mo(s) + 13/4 SiH4(g) → MoSi2(s) + 13/2 H2(g) + 5/4 Si*", "steps": [{"step": "SiH4(g) → SiH4*", "times": "13/4", "rev-vdW-DF2": [-1.39, 0.0, 5.2, 5.1, 5.1], "r²SCAN+rVV10": [-1.52, 0.0, 5.2, 5.1, 5.1], "optB88-vdW": [-1.25, 0.0, 5.2, 5.1, 5.1], "RPBE": [-0.84, 0.0, 5.2, 5.1, 5.1]}, {"step": "SiH4* → SiH3* + H*", "times": "13/4", "rev-vdW-DF2": [0.13, 0.2, 11.7, 12.0, 12.2], "r²SCAN+rVV10": [0.06, 0.23, 11.3, 11.7, 12.0], "optB88-vdW": [0.25, 0.25, 10.9, 11.4, 11.7], "RPBE": [0.23, 0.23, 11.1, 11.5, 11.9], "bonds_at_the_saddle": "Si–H 2.41 Å", "log10_prefactor": 13.8}, {"step": "SiH3* → SiH2* + H*", "times": "13/4", "rev-vdW-DF2": [0.09, 0.1, 11.9, 12.1, 12.3], "r²SCAN+rVV10": [0.13, 0.13, 11.4, 11.7, 12.0], "optB88-vdW": [0.1, 0.1, 11.8, 12.0, 12.2], "RPBE": [0.14, 0.14, 11.3, 11.6, 11.9], "bonds_at_the_saddle": "Si–H 2.32 Å", "log10_prefactor": 13.0}, {"step": "SiH2* → SiH* + H*", "times": "13/4", "rev-vdW-DF2": [0.23, 0.23, 10.7, 11.2, 11.5], "r²SCAN+rVV10": [0.19, 0.19, 11.1, 11.5, 11.8], "optB88-vdW": [0.29, 0.29, 10.1, 10.6, 11.1], "RPBE": [0.28, 0.28, 10.1, 10.7, 11.1], "bonds_at_the_saddle": "Si–H 2.43 Å", "log10_prefactor": 13.2}, {"step": "SiH* → Si* + H*", "times": "13/4", "rev-vdW-DF2": [0.02, 0.29, 10.3, 10.8, 11.1], "r²SCAN+rVV10": [0.04, 0.39, 9.2, 9.9, 10.3], "optB88-vdW": [0.14, 0.35, 9.6, 10.2, 10.6], "RPBE": [0.16, 0.37, 9.5, 10.1, 10.5], "bonds_at_the_saddle": "Si–H 1.86 Å", "log10_prefactor": 13.3}, {"step": "1/2 Mo(s) + Si* → 1/2 MoSi2(s)", "times": "2", "reaction_energy_eV": {"rev-vdW-DF2": -0.33, "r²SCAN+rVV10": -0.4, "optB88-vdW": -0.3, "RPBE": -0.4}}, {"step": "2 H* → H2*", "times": "13/2", "rev-vdW-DF2": [-0.2, 0.04, 13.0, 13.1, 13.1], "r²SCAN+rVV10": [-0.16, 0.1, 13.0, 13.1, 13.1], "optB88-vdW": [-0.27, 0.0, 13.0, 13.1, 13.1], "RPBE": [-0.3, 0.0, 13.0, 13.1, 13.1], "bonds_at_the_saddle": "H–H 1.39 Å", "log10_prefactor": 13.4}, {"step": "H2* → H2(g)", "times": "13/2", "rev-vdW-DF2": [0.38, 0.38, 11.6, 12.2, 12.5], "r²SCAN+rVV10": [0.45, 0.45, 10.9, 11.5, 12.0], "optB88-vdW": [0.32, 0.32, 12.2, 12.6, 12.9], "RPBE": [0.16, 0.16, 13.0, 13.1, 13.1], "log10_prefactor": 15.5}]}]}, "competing_reactions": {"fastest_steps_of_each_reactant_and_ligand": {"MoCl5*": [{"step": "MoCl5* → MoCl4* + Cl*", "values": "as above"}, {"step": "MoCl5* + Si* → MoCl4* + SiCl*", "rev-vdW-DF2": [-0.29, 0.68, 5.8, 7.0, 7.9], "r²SCAN+rVV10": [-0.14, 0.79, 4.5, 6.0, 7.0], "optB88-vdW": [-0.38, 0.66, 6.0, 7.2, 8.1], "RPBE": [-0.43, 0.66, 5.9, 7.2, 8.0], "bonds_at_the_saddle": "Mo–Cl 3.26 Å, Cl–Si 2.29 Å", "log10_prefactor": 13.0}, {"step": "MoCl5* + SiH3* → MoCl4* + SiH3Cl*", "rev-vdW-DF2": [-0.51, 0.88, 2.7, 4.5, 5.7], "r²SCAN+rVV10": [-0.3, 1.22, -0.9, 1.5, 3.1], "optB88-vdW": [-0.58, 0.82, 3.3, 5.0, 6.1], "RPBE": [-0.54, 1.21, -0.7, 1.6, 3.2], "bonds_at_the_saddle": "Mo–Cl 3.16 Å, Cl–Si 2.60 Å", "log10_prefactor": 12.2}, {"step": "MoCl5* → MoCl5(g)", "rev-vdW-DF2": [3.71, 3.71, -20.2, -13.5, -8.8], "r²SCAN+rVV10": [3.9, 3.9, -22.2, -15.1, -10.2], "optB88-vdW": [3.64, 3.64, -19.4, -12.8, -8.3], "RPBE": [2.01, 2.01, -2.1, 1.5, 3.9], "log10_prefactor": 19.2}], "SiH4*": [{"step": "SiH4* → SiH3* + H*", "values": "as above"}, {"step": "SiH4* → SiH4(g)", "rev-vdW-DF2": [1.39, 1.39, 2.0, 4.5, 6.2], "r²SCAN+rVV10": [1.52, 1.52, 0.7, 3.4, 5.3], "optB88-vdW": [1.25, 1.25, 3.5, 5.7, 7.3], "RPBE": [0.84, 0.84, 8.0, 9.4, 10.4], "log10_prefactor": 16.8}, {"step": "SiH4* + Cl* → SiH3* + HCl*", "rev-vdW-DF2": [1.0, 1.37, -0.2, 2.2, 3.9], "r²SCAN+rVV10": [0.96, 1.44, -1.0, 1.6, 3.4], "optB88-vdW": [1.08, 1.36, -0.1, 2.3, 4.0], "RPBE": [0.95, 1.38, -0.3, 2.1, 3.9], "bonds_at_the_saddle": "Si–H 2.09 Å, H–Cl 1.51 Å", "log10_prefactor": 14.3}], "H2*": [{"step": "H2* → H2(g)", "values": "as above"}, {"step": "H2* → 2 H*", "rev-vdW-DF2": [0.2, 0.24, 10.7, 11.1, 11.3], "r²SCAN+rVV10": [0.16, 0.26, 11.1, 11.4, 11.6], "optB88-vdW": [0.27, 0.27, 9.9, 10.4, 10.7], "RPBE": [0.3, 0.3, 9.7, 10.2, 10.6], "bonds_at_the_saddle": "H–H 1.39 Å", "log10_prefactor": 13.2}, {"step": "H2* + Cl* → HCl* + H*", "rev-vdW-DF2": [1.06, 1.06, 2.7, 4.7, 6.2], "r²SCAN+rVV10": [1.06, 1.12, 2.1, 4.0, 5.3], "optB88-vdW": [1.11, 1.11, 2.3, 4.3, 5.8], "RPBE": [1.02, 1.02, 3.2, 5.1, 6.5], "bonds_at_the_saddle": "H–H 1.17 Å, H–Cl 1.47 Å", "log10_prefactor": 14.1}]}, "the_precursor_alone": {"about": "One dose and purge of the precursor on the clean face at 400 °C, in rev-vdW-DF2's simulation.", "gases_given_off_less_taken_up_per_nm2": {"MoCl4(g)": 380, "MoCl5(g)": -370, "Cl2(g)": 160, "SiCl4(g)": 3.8, "Cl(g)": 0.0071}, "left_on_each_nm2": {"Cl*": 5.5, "MoCl3*": 0.61, "MoCl2*": 0.17}, "doubt": "For its gases to leave at 400 °C, the model's crowding has to weaken their binding: Cl2's by at least 1.6 eV. On a real face they may stay, or react in another way.", "one_of_its_routes": "MoCl5(g) → MoCl4(g) + 1/2 Cl2(g)", "steps": [{"step": "MoCl5(g) → MoCl5*", "values": "as above"}, {"step": "MoCl5* → MoCl4* + Cl*", "values": "as above"}, {"step": "MoCl4* → MoCl4(g)", "rev-vdW-DF2": [3.28, 3.28, -15.5, -9.6, -5.4], "r²SCAN+rVV10": [2.98, 2.98, -12.2, -6.9, -3.2], "optB88-vdW": [3.21, 3.21, -14.7, -9.0, -4.9], "RPBE": [1.45, 1.45, 4.1, 6.5, 8.3], "log10_prefactor": 19.3}, {"step": "2 Cl* → Cl2(g)", "times": "1/2", "note": "No minimum was found for Cl2*, whose pieces stand for it.", "rev-vdW-DF2": [3.86, 3.86, -25.1, -18.1, -13.2], "r²SCAN+rVV10": [4.08, 4.08, -27.5, -20.1, -14.9], "optB88-vdW": [3.89, 3.89, -25.5, -18.4, -13.5], "RPBE": [3.16, 3.16, -17.6, -11.9, -7.9], "log10_prefactor": 15.8}]}, "by_thermodynamics": {"about": "Each reactant's most favourable overall reaction by itself or with the film, whatever its rate, among the calculated solids and this network's gases, by rev-vdW-DF2's free energy at 300 °C.", "MoCl5": {"reaction": "3/10 Mo3Si(s) + MoCl5(g) → 19/10 MoCl2(s) + 3/10 SiCl4(g)", "electronic energy, and free energy at 200, 300 and 400 °C with each gas at 1 bar, in eV": {"rev-vdW-DF2": [-2.72, -1.8, -1.62, -1.44], "r²SCAN+rVV10": [-2.94, -2.02, -1.84, -1.66], "optB88-vdW": [-2.92, -2.0, -1.82, -1.64], "RPBE": [-1.66, -0.74, -0.56, -0.38]}, "agreement": "The functionals agree on the sign at 300 °C, where they differ by up to 1.28 eV, or 88% of its mean size."}, "SiH4": {"reaction": "5/4 Mo3Si(s) + SiH4(g) → 3/4 Mo5Si3(s) + 2 H2(g)", "electronic energy, and free energy at 200, 300 and 400 °C with each gas at 1 bar, in eV": {"rev-vdW-DF2": [-0.94, -1.47, -1.57, -1.67], "r²SCAN+rVV10": [-0.94, -1.47, -1.57, -1.67], "optB88-vdW": [-0.76, -1.29, -1.38, -1.49], "RPBE": [-0.76, -1.28, -1.38, -1.49]}, "agreement": "The functionals agree on the sign at 300 °C, where they differ by up to 0.19 eV, or 13% of its mean size."}, "H2": "none"}, "decomposition_in_the_gas": {"method": "Single points in Gaussian bases in our DFT code, on PBE0-D3(BJ) structures, for the single steps that a search with the learned potential OrbMol-v2 found likeliest. Saddles have transition-state theory's rates, and bonds that break without one a ceiling, from rejoining at every collision. The rates are for 10 Pa of the vapour in 100 Pa of N2, and are forward ones alone, so less is lost where the products rejoin. Surfaces, chains and routes of several steps aren't counted, and can be far faster. Against 5 measured rates of silanes' and aluminium alkyls' eliminations at high pressure, the rates were off by a mean factor of 18.1 in ωB97M-V, 19.8 in PBE0-D3(BJ) and 86.0 in r²SCAN-D4. As free-energy barriers, in ωB97M-V, 8 differences between them of over 0.2 eV (0.68 on average) were 29% off, and 100% had the right sign. So ωB97M-V missed our pass mark (tenfold, with differences under 50% off and 85% right in sign). No transition metal's rate was checked, nor the slowing at low pressure. These rates aren't in the simulation.", "MoCl5": {"fastest_at_400_°C": "MoCl5 → MoCl4 + Cl", "log10 of a ceiling on the calculated channels' forward rate per second at 200, 300 and 400 °C": {"ωB97M-V": [-2.2, 0.4, 2.0], "PBE0-D3(BJ)": [-3.7, -0.8, 1.1], "r²SCAN-D4": [-5.9, -2.4, -0.1], "ωB97M(2)": [-4.0, -1.0, 0.9], "CCSD(T)": [-3.0, -0.3, 1.5]}}, "SiH4": {"fastest_at_400_°C": "SiH4 → SiH2 + H2", "doubts": ["This molecule is one of the check's. At 837 °C and high pressure, ωB97M-V's rate for single molecules is 7.4 times too slow."], "log10 of the calculated channels' forward rate per second at 200, 300 and 400 °C": {"ωB97M-V": [-13.9, -9.4, -6.3], "PBE0-D3(BJ)": [-14.8, -10.2, -6.9], "r²SCAN-D4": [-15.2, -10.5, -7.2], "ωB97M(2)": [-14.9, -10.2, -7.0], "CCSD(T)": [-14.4, -9.8, -6.7]}}, "H2": {"fastest_at_400_°C": "H2 → 2 H", "log10 of a ceiling on the calculated channels' forward rate per second at 200, 300 and 400 °C": {"ωB97M-V": [-39.8, -31.6, -25.8], "PBE0-D3(BJ)": [-38.0, -30.1, -24.5], "r²SCAN-D4": [-39.4, -31.3, -25.6], "ωB97M(2)": [-39.8, -31.6, -25.8], "CCSD(T)": [-40.2, -31.9, -26.1]}}}}, "simulated_growth": {"about": "Simulated every 25 °C. Growth is the metal's atoms a nm² in the last cycle, and counts from 0.15. It's unlimited, as in chemical vapour deposition, if it's over 30 or if a dose of the precursor by itself still deposits over a quarter as much after 200 to 1,900 s of it, on the shared steps, which lack any traps or routes that this cycle's add. That deposit may then still be changing, by tenfold or more. What one reactant deposits otherwise is named at about that share, and etching is a net loss of the metal. Such rates assume an endless supply of gas. Self-limited growth needn't be saturated, since the cycle may clear the residues that stop a reactant by itself. A window is where growth is self-limited, the metal's share of the deposit is within 9 at.% of the film's, the precursor doesn't go on depositing with its residues, and no foreign solid is named. One is named only if it's favoured at the end of every dose (in unlimited growth, of the precursor's), among the elements and the incomplete set of compounds, nearly all binary, that were calculated. The face also has to hold over one atom a nm² of each of its foreign elements, even if only in whole ligands, so a solid may be favoured within a window too. Of several, the one that gains most for each of its atoms is named, though another may be more stable. Where the cycles swing, and no solid passes that test in all of them, one that passes it in over half of them is named. All four functionals put every checked deposition from a halide, a carbonyl or RuO4 too far uphill, by about half of its enthalpy's mean size, so a lack of growth, or etching, may be false even where they agree.", "doubt": "MoCl4 leaves as fast as its vapour pressure in the model allows at 75 °C in optB88-vdW. That rate is an upper bound, and the pressure can be several powers of ten off, so any etching, onset or end of growth there is unsure. In rev-vdW-DF2 at 50 to 400 °C a dose converts or removes nearly all of the main solid in the one layer within reach, so with a deeper reach it might go on.", "rev-vdW-DF2": {"outcomes": {"50 to 200 °C": "no growth of Mo3Si; a dose converts or removes nearly all of the main solid within reach, so the amounts may depend on that assumed depth", "225 to 375 °C": "self-limited growth, off the film's composition; a dose converts or removes nearly all of the main solid within reach, so the amounts may depend on that assumed depth", "400 to 650 °C": "etching; a dose converts or removes nearly all of the main solid within reach, so the amounts may depend on that assumed depth"}, "°C": [100, 150, 200, 250, 300, 350, 400], "Mo in a cycle": [0, 0, 0.11, 0.95, 2.5, 3.7, -3.1], "Si in a cycle": [0, 0.0064, 0.22, 1.9, 4.9, 7.5, -1.1], "Mo from the precursor alone": [0, 0, 0, -0.027, -1.3, "etches all within reach", "etches all within reach"], "where_the_layer_swings_from_cycle_to_cycle_so_that_the_last_ones'_mean_is_given": "400 °C", "at_200_°C_where_the_cycles_give_no_growth": {"left_on_each_nm2": {"Si*": 17}, "most_limiting_step": "MoCl* → Mo* + Cl*, in the dose and purge of MoCl5. Its barrier on the bare face is 0.98 eV. Made ten times faster both ways, it raises the growth a few cycles later from 0.11 to 0.82, the most of 22 tried that pile up no residue. Over the last 20 of 200 more cycles the mean growth is 0.82 with that haste, and 0.11 without. It makes a bare adatom, which real growth may not need."}}, "r²SCAN+rVV10": {"outcomes": {"50 to 275 °C": "no growth of Mo3Si; a dose converts or removes nearly all of the main solid within reach, so the amounts may depend on that assumed depth", "300 to 425 °C": "self-limited growth, off the film's composition; a dose converts or removes nearly all of the main solid within reach, so the amounts may depend on that assumed depth", "450 to 650 °C": "etching; a dose converts or removes nearly all of the main solid within reach, so the amounts may depend on that assumed depth"}, "°C": [100, 150, 200, 250, 300, 350, 400], "Mo in a cycle": [0, 0, 0, 0.03, 0.36, 1.3, 3.0], "Si in a cycle": [0, 0, 0, 0.06, 0.71, 2.6, 6.0], "Mo from the precursor alone": [0, 0, 0, 0, -0.0081, -1.2, "etches all within reach"], "where_the_layer_swings_from_cycle_to_cycle_so_that_the_last_ones'_mean_is_given": "450 °C", "at_275_°C_where_the_cycles_give_no_growth": {"left_on_each_nm2": {"Si*": 18}, "most_limiting_step": "MoCl* → Mo* + Cl*, in the dose and purge of MoCl5. Its barrier on the bare face is 1.10 eV. Made ten times faster both ways, it raises the growth a few cycles later from 0.12 to 0.88, the most of 23 tried that pile up no residue. Over the last 20 of 200 more cycles the mean growth is 0.88 with that haste, and 0.12 without. It makes a bare adatom, which real growth may not need."}}, "optB88-vdW": {"outcomes": {"50 to 75 °C": "self-limited growth, off the film's composition", "100 to 200 °C": "no growth of Mo3Si; a dose converts or removes nearly all of the main solid within reach, so the amounts may depend on that assumed depth", "225 to 375 °C": "self-limited growth, off the film's composition; a dose converts or removes nearly all of the main solid within reach, so the amounts may depend on that assumed depth", "400 to 650 °C": "etching; a dose converts or removes nearly all of the main solid within reach, so the amounts may depend on that assumed depth"}, "°C": [100, 150, 200, 250, 300, 350, 400], "Mo in a cycle": [0.026, 0.011, 0.1, 0.77, 2.3, 3.8, -5.4], "Si in a cycle": [0.053, 0.022, 0.2, 1.6, 4.6, 7.7, -1.7], "Mo from the precursor alone": [0, 0, 0, -0.055, -1.3, "etches all within reach", "etches all within reach"]}, "RPBE": {"outcomes": {"50 to 125 °C": "no growth of Mo3Si; a dose converts or removes nearly all of the main solid within reach, so the amounts may depend on that assumed depth", "150 to 650 °C": "etching; a dose converts or removes nearly all of the main solid within reach, so the amounts may depend on that assumed depth"}, "°C": [100, 150, 200, 250, 300, 350, 400], "Mo in a cycle": [0, -0.43, -1.0, -11, -11, -11, -11], "Si in a cycle": [-0.0053, -0.085, -0.33, -3.8, -3.8, -3.8, -3.8], "Mo from the precursor alone": [0, 0, "etches all within reach", "etches all within reach", "etches all within reach", "etches all within reach", "etches all within reach"], "still_changing_in_the_last_cycle": "100 °C", "where_the_layer_swings_from_cycle_to_cycle_so_that_the_last_ones'_mean_is_given": "125 to 225 °C", "at_125_°C_where_the_cycles_give_no_growth": {"left_on_each_nm2": {"Si*": 9.1}}}, "rev-vdW-DF2, if every adsorbate crowds every other": {"50 to 175 °C": "no growth of Mo3Si, with solid MoCl2 favoured", "200 °C": "no growth of Mo3Si", "225 °C": "no growth of Mo3Si; a dose converts or removes nearly all of the main solid within reach, so the amounts may depend on that assumed depth", "250 to 375 °C": "self-limited growth, off the film's composition; a dose converts or removes nearly all of the main solid within reach, so the amounts may depend on that assumed depth", "400 to 650 °C": "etching; a dose converts or removes nearly all of the main solid within reach, so the amounts may depend on that assumed depth"}, "rev-vdW-DF2, if a metal atom can join or leave the film with one halogen, as at a kink": {"50 to 75 °C": "self-limited growth, off the film's composition; a dose converts or removes nearly all of the main solid within reach, so the amounts may depend on that assumed depth", "100 to 650 °C": "etching; a dose converts or removes nearly all of the main solid within reach, so the amounts may depend on that assumed depth"}}, "one_simulated_cycle": {"about": "Cycle 4 of rev-vdW-DF2's simulation at 300 °C, on each nm². Only the largest amounts are given.", "doses": [{"dose": "MoCl5", "gases_given_off_less_taken_up": {"MoCl5(g)": -110, "MoCl4(g)": 110, "SiCl4(g)": 16, "Cl2(g)": 12, "SiCl2(g)": 12}, "left_after_its_purge": {"Cl*": 5.0, "MoCl3*": 0.84, "MoCl2*": 0.14}, "change_in_solids": {"Mo(s)": 6.5, "MoSi2(s)": -5.0}}, {"dose": "SiH4", "gases_given_off_less_taken_up": {"H2(g)": 73, "SiH4(g)": -37, "SiCl2(g)": 3.5, "SiH3Cl(g)": 0.58, "HCl(g)": 0.15, "SiH2Cl2(g)": 0.043}, "left_after_its_purge": {"Si*": 18}, "change_in_solids": {"MoSi2(s)": 7.5, "Mo(s)": -6.5}}, {"dose": "H2", "gases_given_off_less_taken_up": {"HCl(g)": 0.006}, "left_after_its_purge": {"Si*": 18}, "change_in_solids": {}}]}, "simulated_window_up_to_400_°C": {"rev-vdW-DF2": "none", "r²SCAN+rVV10": "none", "optB88-vdW": "none", "RPBE": "none", "agreement": "No functional has one.", "rev-vdW-DF2, if every adsorbate crowds every other": "none", "rev-vdW-DF2, if the steps whose tops weren't found have no barrier": "none", "rev-vdW-DF2, if a metal atom can join or leave the film with one halogen, as at a kink": "none", "self-limited growth, without the window's other conditions": {"rev-vdW-DF2": "225 to 375 °C", "r²SCAN+rVV10": "300 to 400 °C", "optB88-vdW": "50 to 75 and 225 to 375 °C", "RPBE": "none"}}}